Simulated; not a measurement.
{"formula": "Sr2TiO4", "space_group": "I4/mmm", "property": "Seebeck coefficient against doping and temperature", "of": {"carriers": "holes"}, "method": {"name": "Boltzmann equation at a constant relaxation time, on r²SCAN's bands with spin–orbit coupling", "program": "The DFT code and BoltzTraP2 26.3.1", "known_error": "In our only tests with gaps over 1 eV in r²SCAN, on three oxides and TiCoSb, whose gaps reach 2.2 eV, it fell short of all 14 measured coefficients, typically by a third."}, "notes": ["BoltzTraP2 interpolated the bands from 210 k-points that symmetry leaves distinct, and misses further points near the edges by about 1 meV.", "Each mass is that of one parabolic band with as many holes and the same conductivity or Seebeck coefficient.", "The values without an axis are for grains of all orientations side by side.", "While one sign of carrier conducts, the coefficient depends on how the relaxation time changes with energy, and not on its length. The second set of values has scattering in proportion to the density of states, which in doped crystals missed measurements by more, nearly always falling short, and sometimes had the wrong sign.", "Doping only moves the Fermi level in the static crystal's bands, which is crude at 10²¹ per cm³. Phonon drag and polarons are left out, and whether the crystal can be so doped or so heated isn't calculated.", "The remaining notes are on the crystal's structure and ground state.", "The gap in r²SCAN is typically 20 to 30% too narrow, by our tests."], "caution": "Some of these results are doubtful; see the notes after them.", "structure": {"cell": {"a": 3.889, "c": 12.586}, "sites": [["Sr", "4e", 0, 0, 0.3547], ["Ti", "2a", 0, 0, 0], ["O", "4c", 0, 0.5, 0], ["O", "4e", 0, 0, 0.1578]], "relaxed_in": "r²SCAN", "starting_structure": "a measured one from the Crystallography Open Database"}, "values": {"net_doping_per_cm3": [1e+18, 1e+19, 1e+20, 1e+21], "seebeck_coefficient_microvolt_per_K": {"300 K": [661, 464, 272, 125], "600 K": [788, 589, 393, 210], "900 K": [853, 655, 457, 265]}, "seebeck_coefficient_with_scattering_by_density_of_states_microvolt_per_K": {"300 K": [588, 391, 201, 36], "600 K": [695, 496, 300, 116], "900 K": [768, 570, 372, 183]}, "seebeck_coefficient_by_axis_microvolt_per_K": {"a": {"300 K": [656, 458, 266, 117], "600 K": [795, 597, 401, 223], "900 K": [874, 676, 479, 289]}, "c": {"300 K": [665, 468, 277, 131], "600 K": [782, 584, 387, 201], "900 K": [835, 637, 439, 245]}}, "conductivity_over_relaxation_time_1e18_per_ohm_m_s": {"300 K": [0.016, 0.16, 1.6, 14], "600 K": [0.011, 0.11, 1.1, 9.7], "900 K": [0.0079, 0.079, 0.78, 7.3]}, "conductivity_over_relaxation_time_by_axis_1e18_per_ohm_m_s": {"a": {"300 K": [0.011, 0.11, 1.0, 8.4], "600 K": [0.0071, 0.071, 0.7, 6.2], "900 K": [0.0054, 0.054, 0.54, 5.1]}, "c": {"300 K": [0.028, 0.28, 2.7, 25], "600 K": [0.019, 0.19, 1.9, 17], "900 K": [0.013, 0.13, 1.3, 12]}}, "fermi_level_below_the_valence_band_top_eV": {"300 K": [-0.13, -0.07, -0.01, 0.08], "600 K": [-0.34, -0.22, -0.1, 0.03], "900 K": [-0.58, -0.41, -0.23, -0.04]}, "conductivity_mass_in_electron_masses": {"300 K": [1.7, 1.7, 1.8, 2.0], "600 K": [2.5, 2.5, 2.6, 2.9], "900 K": [3.6, 3.6, 3.6, 3.8]}, "seebeck_mass_in_electron_masses": {"300 K": [3.7, 3.7, 3.8, 4.8], "600 K": [4.9, 4.9, 4.9, 5.3], "900 K": [5.4, 5.4, 5.4, 5.5]}, "highest_power_factor_over_relaxation_time_1e10_W_per_m_K2_s": {"300 K": 22, "600 K": 43, "900 K": 52}, "doping_at_that_power_factor_per_cm3": {"300 K": 1e+21, "600 K": 1e+21, "900 K": 1e+21}, "seebeck_coefficient_at_that_power_factor_microvolt_per_K": {"300 K": 125, "600 K": 210, "900 K": 265}, "gap_of_these_bands_eV": 2.43}, "ground_state": {"method": "r²SCAN", "program": "dft", "energy_above_hull_meV_per_atom": 0, "magnetic_order": "none"}, "notes_on_the_results": {"notes": ["The bands have a gap of 2.43 eV, against a gap of 2.43 eV without spin–orbit coupling.", "Within 0.3 eV of their top, the valence bands have maxima at the zone-boundary point k = (0.5, 0.5, 0) (2 valleys), at a point near k = (0.2, 0.01, 0) (one valley, 0.12 eV lower), at Γ (one valley, 0.19 eV lower), at the zone-boundary point k = (0.5, 0.5, 0) (one valley, 0.22 eV lower) and further off at other points. Here k is in the reciprocal axes of the conventional cell. Valleys with a barrier of under 15 meV between them count as one.", "The highest power factor is sought among the dopings of 10¹⁷ to 10²¹ per cm³ that give the coefficient the carriers' own sign, and leave the Fermi level within 0.5 eV of the gap. At 300, 600 and 900 K it is still rising at one of those limits.", "The remaining notes are on the crystal's structure and ground state.", "Learned potentials relaxed some other structures of this formula and put them higher, and DFT didn't calculate them, so one may still be lower."]}, "run_times": {"this_property": ["r²SCAN+SOC single point with band energies, 3 runs (7 atoms, 100 k-points): from 10 s (bands at 48 k-points) to 23 s (bands at 131 k-points) on 16 vCPUs, summing to 47 s.", "BoltzTraP2, band interpolation and Boltzmann transport (7 atoms, 10 bands, 210 irreducible k-points): 7 s on 4 vCPUs (AMD EPYC).", "BoltzTraP2, band interpolation and search for valleys (7 atoms, 10 bands, 210 irreducible k-points): 3 s on 4 vCPUs (AMD EPYC).", "Together these used 13 vCPU-minutes."]}}